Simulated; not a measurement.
{"formula": "CuMnCr4S8", "space_group": "F-43m", "property": "Bader charges", "method": {"name": "r²SCAN, with Bader's analysis of the density", "program": "our DFT code", "known_error": "In our tests on over 100 crystals, our DFT code's and VASP's mean charges of an element differed by 0.01 e in the median, and by about 0.3 e at most, in perchlorates, where our DFT code's match a calculation with all the electrons."}, "notes": ["Sites are numbered by element in the order of the structure's list, and are given only where an element's atoms differ by 0.05 e or more.", "A Bader charge is not an oxidation state: in a salt it's usually smaller, and in an alloy it also counts how the atoms share the space.", "Our own script averages the atoms' charges, and gives any maximum of the density on a bond between two like atoms of a non-metal or metalloid to those atoms.", "Electrons between the atoms, as in an electride, count as an atom's unless the density has a maximum there.", "The remaining notes are on the crystal's structure and ground state.", "Without a U, r²SCAN can turn an insulating sulfide or selenide with moments into a metal, as r²SCAN did GaV₄S₈ in our tests, though most such metals had no gap in HSE06 either.", "r²SCAN can give a metal moments that are too large, or that the real one lacks, and can choose the wrong order."], "caution": "The crystal's structure or ground state is in some doubt; see the notes after the results.", "values": {"mean_charges_e": {"Cu": 0.63, "Mn": 1.27, "Cr": 1.4, "S": -0.94}, "charges_of_unlike_sites_e": {"S1": -0.97, "S2": -0.91}, "mean_basin_volumes_Å3": {"Cu": 13.9, "Mn": 13.3, "Cr": 9.6, "S": 22.8}}, "structure": {"cell": {"a": 9.978}, "sites": [["Cu", "4a", 0, 0, 0], ["Mn", "4c", 0.25, 0.25, 0.25], ["Cr", "16e", 0.6271, 0.6271, 0.6271], ["S", "16e", 0.3854, 0.3854, 0.3854], ["S", "16e", 0.8673, 0.8673, 0.8673]], "relaxed_in": "r²SCAN", "starting_structure": "a calculated one, made by putting other elements into a structure from the Materials Project or the Crystallography Open Database and relaxing it with the learned potential PET-OMat"}, "ground_state": {"method": "r²SCAN", "program": "our DFT code", "energy_above_hull_meV_per_atom": 5, "magnetic_order": "ferromagnetic"}, "notes_on_the_results": {"notes": ["The remaining notes are on the crystal's structure and ground state.", "The Mn ions lie on a symmetry axis and, by a rough count from the net moment, may have their d level partly filled, and no run started from a Jahn–Teller distortion that alternates from ion to ion. So r²SCAN could have missed a gap that needs such a distortion, or an order of the orbitals or charges.", "The ground state's Fermi level lies about 0.3 eV below a gap of about 0.9 eV, with 1 hole between them for every 14 atoms."]}, "run_times": {"this_property": ["Our DFT code, r²SCAN single point with Bader charges (14 atoms, 8×8×8 k-mesh, spin-polarised): 43 s on 16 vCPUs (AMD EPYC)."]}}